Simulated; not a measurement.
{"formula": "Ba2CuZnO2Se2", "space_group": "P3m1", "property": "magnetocrystalline anisotropy and orbital moments", "method": {"name": "r²SCAN with spin–orbit coupling, in the projected form, by second variation, summed by tetrahedra", "program": "dft", "known_error": "On 20 ferromagnetic metals in our tests, given their measured structures and orders, it had the measured easy direction for 16 and the anisotropy constant within a factor of two for 10, but another order can reverse its sign. r²SCAN has no unique form for spins that can tilt. On 60 random magnets with small cells, in the DFT code but with smearing, older PAW data and coarser k-meshes, the spin–orbit part in its multicollinear form, which we trust less, differed from the projected form's by a median of 21%, and had the other sign for 6. In the projected form, second variation came within 10% of self-consistent runs for 56 of the 58 of those that had both."}, "notes": ["These values belong to the calculated collinear order, which may well not be the real one, and another order would have others.", "The anisotropy is for 0 K, and includes the dipolar energy. We haven't tested the orbital moments against measurements.", "An element's sites are numbered as they come in the structure.", "The remaining notes are on the crystal's structure and ground state.", "r²SCAN binds monovalent Cu in oxides too weakly against divalent Cu and the metal, by about 0.1 eV for each Cu atom in our test against measurement. So it makes Cu₂O unstable against CuO and Cu, though the real one is stable.", "r²SCAN can give a metal moments that are too large, or that the real one lacks, and can choose the wrong order."], "caution": "Some of these results are doubtful; see the notes after them.", "values": {"anisotropy_constant_MJ_per_m3": -0.011, "anisotropy_energy_meV_per_magnetic_atom": -0.012, "easy_plane_at_right_angles_to": "c", "direction_is_clear_of_the_k_point_error": false, "spin_magnetisation_T": 0.05, "orbital_moments_μB": {"spins along c": {"Cu": 0.019, "O1": 0.0, "Se1": -0.001}, "spins along a": {"Cu": 0.053, "O1": -0.009, "Se1": 0.009}}}, "structure": {"cell": {"a": 4.144, "c": 12.149}, "sites": [["Ba", "1a", 0, 0, 0], ["Ba", "1b", "1/3", "2/3", 0.4928], ["Cu", "1c", "2/3", "1/3", 0.2219], ["Zn", "1c", "2/3", "1/3", 0.7163], ["O", "1c", "2/3", "1/3", 0.0667], ["O", "1c", "2/3", "1/3", 0.5608], ["Se", "1a", 0, 0, 0.2803], ["Se", "1b", "1/3", "2/3", 0.788]], "relaxed_in": "r²SCAN", "starting_structure": "a calculated one from the Open Quantum Materials Database"}, "ground_state": {"method": "r²SCAN", "program": "dft", "energy_above_hull_meV_per_atom": 95, "magnetic_order": "ferromagnetic", "kind_of_order_is_decided_in_this_method": false}, "notes_on_the_results": {"notes": ["Spin–orbit coupling is added to the collinear state by second variation. In r²SCAN the spin moments within atomic spheres are Cu 0.37, O1 0.14, Se1 0.14 μB.", "The spins come out lying in the plane at right angles to c. Along c they cost 0.012 meV per magnetic atom more, so K = −0.0108 MJ/m³, to within about 0.0375 from the k-points and how they are summed. K is too near its error, so which direction is easier isn't settled.", "In meV per magnetic atom, the energy along a less that along c is made of −0.0067 from spin–orbit coupling in second variation with smearing, −0.0050 from removing the smearing and −0.0005 from the dipolar fields between the atoms (without a sample's shape). Half the change in each element's spin–orbit energy is Ba +0.0046, Cu −0.3013, Zn −0.0002, O +0.0168, Se +0.2890. That splits what two elements cause together equally between them, and would add up to the first part if second order were exact. The shares leave out what removing the smearing adds, so they are at best a rough guide to which element causes the anisotropy.", "Orbital moments are means over a site's atoms, projected on orthogonalised (Löwdin) atomic orbitals, in second variation, and positive where parallel to the atom's spin.", "The anisotropy field 2|K|/M would be 0.53 T, but no field, magnetic hardness or energy product is given as a value, since K's sign isn't settled.", "The elements' parts nearly cancel, so second variation may be far off a self-consistent result.", "The dipolar part is summed over the spin density of the run without spin–orbit coupling. It leaves out each atom's field on itself, taking an atom to be all the points that lie nearest to it.", "In its projected form, r²SCAN sees the spin density only along the direction that is being tested, so a tilt of the spins away from that direction has no exchange field.", "By the DFT code's own check, second variation's spin–orbit part may be off even in sign, through terms of higher order in the coupling or too coarse a k-mesh.", "The finest k-mesh has 1,800 points. The directions' energies are summed on it by tetrahedra, which have no smearing but converge more slowly with the k-mesh. The density, the spin and orbital moments and the elements' shares have a Gaussian smearing of 0.1 eV. The PAW data and the cutoff, of 594 eV, are the defaults of the DFT code.", "The remaining notes are on the crystal's structure and ground state.", "The magnetic order is undecided, since the lowest states are too close to rank with confidence."]}, "run_times": {"this_property": ["r²SCAN single point (8 atoms, 225 k-points, spin-polarised): 36 s on 4 vCPUs (Intel Xeon).", "NumPy and SciPy, dipolar sum over the spin density: 5 s on 4 vCPUs (Intel Xeon).", "r²SCAN single point with force-theorem magnetic anisotropy, continued from the converged state (8 atoms, 225 k-points, 1,800-point k-mesh for the non-self-consistent bands, spin-polarised): 3.9 min on 4 vCPUs (Intel Xeon).", "Together these used 18 vCPU-minutes."]}}